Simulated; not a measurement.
{"formula": "CdSe", "space_group": "P4_2/mnm", "property": "phonon spectrum", "method": {"name": "harmonic phonons by finite displacements in r²SCAN+rVV10", "program": "Our DFT code for the forces and phonopy 4.13 for the interpolation, with our own scripts for the force constants and sums", "known_error": "In our tests of r²SCAN, 11 of 136 crystals with a measured structure had an imaginary mode, and in 7 crystals whose lowest mode was at 20i to 73i cm⁻¹, VASP's lay within 9 cm⁻¹ of it."}, "notes": ["The force constants are from frozen waves at 6 distinct wavevectors, on a superlattice that is at least 8 Å across.", "The LO–TO splitting is from Born charges and ε∞ found by perturbation theory in our DFT code with r²SCAN.", "The optical frequencies at Γ are without the shift of the longitudinal modes.", "The zone's boundary is listed only where a wave doubles the cell.", "The dispersion's lines are in the reciprocal axes of the conventional cell, and run from Γ up to the wave that doubles the primitive cell. A point with * is interpolated, which is least sure for the lowest branches, and can make a real mode imaginary. At ζ = 0 the longitudinal modes have their shift for that direction. On a superlattice under 10 Å across, a low mode with * can be off by half or more, as one was in our test of HfVGe.", "A negative frequency is an imaginary one.", "The remaining notes are on the crystal's structure and ground state.", "The gap in r²SCAN+rVV10 is typically 20 to 30% too narrow, by our tests."], "caution": "Some of these results are doubtful; see the notes after them.", "structure": {"cell": {"a": 7.388, "c": 4.371}, "sites": [["Cd", "4f", 0.1769, 0.1769, 0], ["Se", "4g", 0.1857, 0.8143, 0]], "relaxed_in": "r²SCAN+rVV10", "starting_structure": "a calculated one from the Alexandria database"}, "values": {"has_imaginary_modes": true, "most_imaginary_frequency_cm-1": -8, "most_imaginary_at": "Γ", "highest_frequency_cm-1": 221, "optical_frequencies_at_gamma_cm-1": [-8, 30, 30, 43, 44, 66, 98, 98, 128, 146, 159, 159, 159, 177, 177, 186, 188, 188, 194, 196, 197], "highest_longitudinal_frequency_at_gamma_cm-1": 221, "frequencies_at_zone_boundary_cm-1": {"A": [24, 24, 31, 31, 34, 34, 49, 49, 135, 135, 137, 137, 144, 144, 149, 149, 183, 183, 189, 189, 194, 194, 204, 204], "X": [25, 25, 29, 29, 41, 41, 44, 44, 69, 69, 120, 120, 145, 145, 164, 164, 186, 186, 191, 191, 193, 193, 202, 202], "R": [26, 26, 35, 35, 48, 48, 58, 58, 126, 126, 130, 130, 143, 143, 148, 148, 180, 180, 193, 193, 197, 197, 205, 205], "M": [35, 35, 35, 35, 36, 36, 40, 40, 89, 89, 107, 107, 145, 145, 172, 172, 176, 176, 188, 188, 191, 191, 213, 213], "Z": [40, 40, 43, 43, 50, 50, 64, 64, 119, 119, 124, 124, 143, 143, 144, 144, 183, 183, 192, 192, 194, 194, 211, 211]}, "dispersion_cm-1": {"(ζ, 0, 0)": {"ζ = 0": [-8, 0, 0, 0, 30, 30, 43, 44, 66, 98, 100, 128, 146, 159, 159, 167, 177, 186, 188, 188, 194, 196, 197, 206], "ζ = 1/8*": [8, 8, 9, 19, 30, 31, 43, 44, 64, 96, 102, 130, 143, 156, 161, 167, 178, 186, 187, 188, 195, 196, 197, 205], "ζ = 1/4*": [15, 17, 20, 29, 35, 37, 42, 44, 57, 90, 106, 134, 137, 153, 163, 166, 182, 186, 187, 190, 195, 196, 197, 205], "ζ = 3/8*": [21, 25, 27, 28, 38, 42, 43, 49, 55, 81, 113, 129, 139, 149, 163, 164, 186, 186, 187, 191, 193, 195, 199, 203], "ζ = 1/2": [25, 25, 29, 29, 41, 41, 44, 44, 69, 69, 120, 120, 145, 145, 164, 164, 186, 186, 191, 191, 193, 193, 202, 202]}, "(ζ, ζ, 0)": {"ζ = 0": [-8, 0, 0, 0, 30, 30, 43, 44, 66, 98, 100, 128, 146, 159, 159, 167, 177, 186, 188, 188, 194, 196, 197, 206], "ζ = 1/8*": [3, 11, 14, 26, 31, 32, 42, 44, 61, 96, 101, 131, 141, 155, 163, 169, 177, 186, 188, 188, 192, 196, 198, 207], "ζ = 1/4*": [19, 21, 25, 33, 36, 41, 44, 48, 54, 94, 103, 130, 137, 151, 167, 172, 176, 185, 186, 188, 190, 195, 204, 209], "ζ = 3/8*": [30, 30, 33, 34, 38, 39, 39, 42, 75, 90, 106, 117, 143, 147, 171, 172, 176, 179, 187, 188, 191, 193, 210, 212], "ζ = 1/2": [35, 35, 35, 35, 36, 36, 40, 40, 89, 89, 107, 107, 145, 145, 172, 172, 176, 176, 188, 188, 191, 191, 213, 213]}, "(0, 0, ζ)": {"ζ = 0": [-8, 0, 0, 0, 30, 30, 43, 44, 66, 98, 98, 128, 146, 159, 159, 159, 177, 177, 188, 188, 194, 196, 197, 221], "ζ = 1/8*": [11, 11, 15, 36, 42, 42, 43, 54, 65, 99, 99, 129, 144, 157, 157, 158, 176, 176, 187, 189, 189, 197, 204, 219], "ζ = 1/4*": [22, 22, 29, 43, 55, 55, 60, 66, 72, 105, 105, 132, 140, 154, 154, 155, 177, 177, 181, 192, 192, 201, 210, 215], "ζ = 3/8*": [33, 33, 39, 43, 54, 54, 61, 68, 98, 117, 117, 133, 137, 148, 148, 149, 180, 180, 184, 193, 193, 202, 210, 212], "ζ = 1/2": [40, 40, 43, 43, 50, 50, 64, 64, 119, 119, 124, 124, 143, 143, 144, 144, 183, 183, 192, 192, 194, 194, 211, 211]}}, "density_of_states": {"bin_width_cm-1": 20, "percent_of_modes": [1, 17, 13, 4, 3, 5, 8, 12, 9, 19, 9], "percent_imaginary": "<0.1"}, "mean_frequency_cm-1": null, "zero_point_energy_meV_per_atom": null, "vibrational_entropy_J_per_K_mol_atoms": null, "isochoric_heat_capacity_J_per_K_mol_atoms": null}, "measured": ["Measured on CdSe (wurtzite, P63mc): zone-centre LO phonon 211 cm⁻¹ (single crystal, A1).", "Measured on CdSe (P63mc): zone-centre LO phonon 210 cm⁻¹ (bulk, Raman).", "Measured on CdSe (hexagonal, P63mc): zone-centre LO phonon 210 cm⁻¹ (298 K)."], "ground_state": {"method": "r²SCAN+rVV10", "program": "our DFT code", "energy_above_hull_meV_per_atom": 48, "magnetic_order": "none"}, "notes_on_the_results": {"notes": ["There are imaginary modes at 1 of the 6 wavevectors that were calculated. The lowest calculated mode is 8i cm⁻¹ at Γ. It has 60% of its kinetic energy on Cd and 40% on Se, and moves the atoms mostly perpendicular to c. So the crystal would probably distort at 0 K, unless zero-point motion prevents it. Heat can make such a structure stable, which harmonic phonons can't show.", "The sums over the modes don't count as values, since they need every mode to be real. With every imaginary mode taken as a real one of the same size, the sums over the zone give a mean frequency of 121 cm⁻¹, a zero-point energy of 22.5 meV per atom, and at 298 K an entropy of 44.3 and a heat capacity of 24.1 J/(K·mol of atoms).", "The remaining notes are on the crystal's structure and ground state.", "The crystal lies 48 meV per atom above another structure of this formula, a measured one (COD 9016056) in space group P6_3mc."]}, "run_times": {"this_property": ["Our DFT code, r²SCAN+rVV10 single point (8 atoms, 128 k-points): 8 s on 4 vCPUs (AMD EPYC).", "Our DFT code, r²SCAN+rVV10 single point, 17 runs: from 10 s (8 atoms, 128 k-points) to 27 s (16 atoms, 64 k-points) on 16 vCPUs (AMD EPYC), summing to 5.5 min.", "Our DFT code, r²SCAN DFPT permittivity and Born charges with their ground state (8 atoms, 90 k-points, 324-point k-mesh for the density and further k-points of its own for the field's response): 60 s on 16 vCPUs (AMD EPYC).", "phonopy, phonon spectrum and thermal properties from given force constants (8 atoms): 2 s on 4 vCPUs (AMD EPYC).", "phonopy, phonon density of states from given force constants (8 atoms): 2 s on 4 vCPUs (AMD EPYC).", "phonopy, phonon dispersion from given force constants (8 atoms): 1 s on 4 vCPUs (AMD EPYC).", "Together these used 1.8 vCPU-hours."]}}